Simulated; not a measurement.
{"formula": "V2O5", "space_group": "P2_1/m", "property": "vacancy", "of": {"defect": "O vacancy", "site": ["O", "2e", 0.6765, 0.25, 0.0038], "charge": 0}, "method": {"name": "r²SCAN+rVV10 supercell, relaxed in a fixed cell", "program": "dft", "known_error": "In 25 pure metals the vacancy's energy was 0.3 eV from the measured one on average and up to 1.1 eV off, and O's in twelve oxides 0.8 eV and up to 1.9; no alloy or metallic compound was checked, and of magnetic compounds only two oxides, whose O vacancies were 0.3 and 0.9 eV too high."}, "notes": ["Those differ slightly, which adds to the error of any difference between the runs, and can by itself fail a check.", "It is in a supercell of 84 atoms that repeats every 10.0 Å.", "In the compound the chemical potential of O is at most its element's, and wherever it is lower, the vacancy costs less by as much.", "This functional tends to spread electrons that may really be localised, with a distortion and a deep level, and no starting structure was made to localise one.", "Only the neutral defect was calculated, though in a crystal with a gap a charged one may cost less.", "An element's sites are numbered in the order in which the structure lists them.", "The remaining notes are on the crystal's structure and ground state.", "The measured crystal that matches it was made under high pressure, and may be only metastable at normal pressure.", "A real form can lie above another if it is made at high pressure or temperature. DFT can also misrank two forms, as r²SCAN puts rutile above anatase, and hcp Co above bcc.", "The gap in r²SCAN+rVV10 is typically 20 to 30% too narrow, by our tests."], "caution": "The crystal's structure or ground state is in some doubt; see the notes after the results.", "structure": {"cell": {"a": 6.261, "b": 3.537, "c": 7.043, "beta": 90.46}, "sites": [["V", "2e", 0.1953, 0.25, 0.4002], ["V", "2e", 0.742, 0.25, 0.2181], ["O", "2e", 0.0369, 0.25, 0.1983], ["O", "2e", 0.261, 0.25, 0.6958], ["O", "2e", 0.4397, 0.25, 0.3242], ["O", "2e", 0.6765, 0.25, 0.0038], ["O", "2e", 0.8542, 0.25, 0.5325]], "relaxed_in": "r²SCAN+rVV10", "starting_structure": "a measured one from the Crystallography Open Database"}, "values": {"formation_energy_with_its_atom_put_in_its_element_eV": 2.6, "the_same_with_no_atom_moved_eV": 3.37, "element_as": "O₂ molecules", "change_of_net_moment_muB": null}, "ground_state": {"method": "r²SCAN+rVV10", "program": "dft", "energy_above_hull_meV_per_atom": 16, "magnetic_order": "none"}, "notes_on_the_results": {"notes": ["Of the sites that DFT relaxed, the cheapest is O4.", "Relaxing moves the nearest atom, V, by 0.37 Å outwards. The only distance that shortens by 0.4 Å or more, to under 3.6 Å, is O–V, from 2.32 to 1.89 Å.", "It has a moment of 1.20 μB. This cell's electrons don't divide between the spins in whole numbers, as a lone defect's would, so its moment is unsure. The crystal's gap in r²SCAN+rVV10 is 1.80 eV, and the vacancy leaves 1.0 electrons in it, about 1.3 eV above the valence band, and 1.0 electrons in the conduction band or near it. Electrons or holes crowd the band of so small a cell, and an estimate of that, 0.05 eV, has been taken off the energy. Even so, the vacancy's energy can lie 0.5 eV from a lone one's.", "A learned potential (PET-OMat) gave DFT its first guesses, and looked for other minima only at other sites. From the undistorted crystal, DFT reached the same energy. Also relaxed: O1, 0.07 eV higher (its largest move is O's 0.43 Å and its highest filled level lies about 1.8 eV above the valence band); O2 from the undistorted crystal, 0.77 eV higher (its largest move is V's 0.30 Å and its highest filled level lies about 1.9 eV above the valence band). Further sites were relaxed only with that potential, which can't rule out O3 and O5.", "The remaining notes are on the crystal's structure and ground state.", "The crystal lies 16 meV per atom above another structure of this formula, one from our own calculations in space group P4/n."]}, "run_times": {"this_property": ["The learned potential PET-OMat, relaxations of a supercell with a vacancy (83 atoms, 5 defect positions): 4.0 min on 16 vCPUs (AMD EPYC).", "r²SCAN+rVV10 relaxation in a fixed cell, 15 runs (8 k-points): from 52 s (84 atoms, 6 steps) to 5.1 min (83 atoms, spin-polarised, 14 steps) on 16 vCPUs (AMD EPYC), summing to 31 min.", "r²SCAN+rVV10 single point, 20 runs: from 8 s (14 atoms, 108 k-points) to 2.3 min (83 atoms, 8 k-points, spin-polarised) on 16 vCPUs (AMD EPYC), summing to 25 min.", "r²SCAN+rVV10 single point (14 atoms, 48 k-points): 9 s on 4 vCPUs (AMD EPYC).", "r²SCAN+rVV10 single point (83 atoms, 8 k-points, spin-polarised): 7.5 min on 16 vCPUs (AMD EPYC).", "Together these used 18 vCPU-hours.", "Its runs, timed or not, include those on the perfect crystal, but not any shared ones behind its element's energy."]}}